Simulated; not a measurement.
{"formula": "TlPaTiO5", "space_group": "C2/c", "property": "relaxed structure and formation energy", "method": {"name": "r²SCAN", "program": "dft", "known_error": "On compounds of Pa to Cm in our tests, with or without rVV10, it missed over 50 measured formation enthalpies by 0.07 to 0.08 eV per atom and 147 volumes by 2.2% on average. Its competing phases and elements may have used any of our builds. Put on one zero, their energies agreed within 0.13 meV per atom in nine of ten, but about one magnetic run in fifty ended in another state."}, "notes": ["A learned potential took the relaxation's first steps, and DFT finished it. No distortion of lower symmetry was looked for, except any that an order of spins or orbitals brings, so the crystal may be unstable against one.", "The values with spin–orbit coupling rest on a further run, with no atom moved. All the others leave it out. With Pa to Cm we haven't tested the coupling's effect on the formation energy against measurement, and it can differ much between functionals and between programs.", "The hull is built from a list of measured and predicted phases of these elements, in the same method. Most of those were relaxed by a learned potential and then loosely by DFT, which in a few left the potential's cell as it was.", "In our tests the cohesive energies of 22 transition metals missed by 0.4 eV per atom on average, and a compound carries its elements' errors in proportion.", "In our tests the cohesive energies of Th to Cm missed by up to 1 eV per atom.", "Without spin–orbit coupling, which lowers free atoms of Tl, Pb, Bi and Po, the cohesive energy is too high.", "A label such as O1 counts that element's sites, in the structure's order.", "Our list of phases has no other structure of this formula, so none was compared.", "Few compounds of Pa have been made, so a missing competing phase is likelier than usual.", "Protactinium has no stable isotope, so this crystal is radioactive.", "Where empty 5f levels set the gap, that in r²SCAN can be far narrower than a hybrid functional's, and we haven't tested it against measurement.", "With spin–orbit coupling a gap in r²SCAN is usually too narrow, so it needn't be nearer the real one than the gap without."], "structure": {"cell": {"a": 7.589, "b": 9.993, "c": 8.116, "beta": 115.79}, "sites": [["Tl", "4e", 0, 0.3309, 0.25], ["Pa", "4a", 0, 0, 0], ["Ti", "4e", 0, 0.6883, 0.25], ["O", "4e", 0, 0.0636, 0.25], ["O", "8f", 0.0828, 0.2032, 0.6147], ["O", "8f", 0.1981, 0.4214, 0.8951]], "relaxed_in": "r²SCAN", "before_relaxation": {"source": "a calculated one from the Alexandria database", "space_group": "C2/c", "cell": {"a": 7.701, "b": 10.048, "c": 8.204, "beta": 116.04}, "sites": [["Tl", "4e", 0, 0.3308, 0.25], ["Pa", "4a", 0, 0, 0], ["Ti", "4e", 0, 0.6874, 0.25], ["O", "4e", 0, 0.0608, 0.25], ["O", "8f", 0.0783, 0.2036, 0.6119], ["O", "8f", 0.1989, 0.4232, 0.891]]}}, "values": {"formation_energy_eV_per_atom": -3.056, "energy_above_hull_meV_per_atom": 37, "cohesive_energy_eV_per_atom": 6.47, "band_gap_eV": 3.23, "gap_is_direct": true, "least_direct_gap_eV": 3.23, "density_g_per_cm3": 6.75, "volume_Å3_per_atom": 17.32, "magnetic_order": "none", "formation_energy_with_spin_orbit_eV_per_atom": -3.048, "band_gap_with_spin_orbit_eV": 3.09, "least_direct_gap_with_spin_orbit_eV": 3.09, "dimensions_of_bonding": 3, "is_polar": false, "nearest_neighbours_Å": {"Ti–O": 1.82, "Pa–O": 2.13, "Tl–O": 2.67}, "neighbours": {"Tl": "7 O at 2.67 to 3.03 Å", "Pa": "6 O (2 at 2.13 and 4 at 2.21 Å) [PaO₆ octahedron, angles 84 to 96°]", "Ti": "4 O (2 at 1.82 and 2 at 1.84 Å) [TiO₄ tetrahedron]", "O1": "2 Pa at 2.13 Å (145° apart) and 1 Tl at 2.67 Å", "O2": "1 Ti at 1.84 Å, 1 Pa at 2.21 Å and 2 Tl at 2.88 and 3.03 Å", "O3": "1 Ti at 1.82 Å, 1 Pa at 2.21 Å and 1 Tl at 2.87 Å"}, "shortest_distances_of_other_pairs_Å": {"Tl–Ti": 3.57, "Pa–Ti": 3.72, "Tl–Pa": 3.83}, "lowest_mixture_of_other_formulas": [{"formula": "Tl2Ti6O13", "space_group": "C2/m", "share_of_atoms": 0.438, "formation_energy_eV_per_atom": -2.98, "structure_is_by_analogy": true}, {"formula": "TlPaO3", "space_group": "Pm-3m", "share_of_atoms": 0.417, "formation_energy_eV_per_atom": -2.948, "structure_is_from": "the Materials Project"}, {"formula": "Pa2O5", "space_group": "R-3m", "share_of_atoms": 0.146, "formation_energy_eV_per_atom": -3.848, "structure_is_from": "our own calculations"}], "energy_above_that_mixture_meV_per_atom": 37}, "notes_on_the_results": {"notes": ["Through its 7 O, Tl shares edges with 2 Tl, 4 Pa and 1 Ti, and corners with 4 Ti. Through its 6 O, Pa shares edges with 4 Tl, and corners with 2 Pa (Pa–O–Pa 145°) and 4 Ti. Through its 4 O, Ti shares an edge with 1 Tl, and corners with 4 Tl and 4 Pa.", "The formation energy is relative to hcp Tl, tetragonal Pa, ω-Ti (lower in r²SCAN than its usual form) and O₂ molecules.", "No moments survive from a start with parallel spins.", "The band gap is direct, at Γ."]}, "run_times": {"relaxation_and_ground_state": ["The learned potential PET-MAD, first guess at the structure, which DFT may not use (16 atoms): 18 s on 4 vCPUs (AMD EPYC).", "r²SCAN single point, 2 runs (16 atoms): 11 s (24 k-points) and 21 s (36 k-points, spin-polarised) on 4 vCPUs (Intel Xeon).", "r²SCAN single point (16 atoms, 150 k-points): 4 s on 16 vCPUs (AMD EPYC).", "r²SCAN relaxation (16 atoms, 36 k-points, 7 steps): 10 s on 16 vCPUs (Intel Xeon).", "r²SCAN single point with band energies (16 atoms, 36 k-points, bands at 76 k-points): 13 s on 16 vCPUs (Intel Xeon).", "r²SCAN single point with band energies (16 atoms, 36 k-points, bands at 5 k-points): 13 s on 4 vCPUs (Intel Xeon).", "r²SCAN+SOC single point with band energies, 2 runs (16 atoms, 24 k-points): 13 s (bands at 10 k-points) and 15 s (with a search for the band edges over many further k-points) on 16 vCPUs.", "Together these used 19 vCPU-minutes."]}}